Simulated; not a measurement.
{"formula": "Be3Al2Si6O18", "space_group": "P6/mcc", "property": "relaxed structure and ground state", "method": {"name": "vdW-DF3-opt2", "program": "VASP 6.6.1", "in_general": "The crystal is relaxed with density functional theory in VASP, a plane-wave PAW code, using vdW-DF3-opt2, a nonlocal van der Waals functional, with spin. DFT starts from a learned potential's guess (PET-MAD or PET-OMat) where that lies near the starting structure, and from the starting structure too where the guess goes far. A few collinear magnetic orders are tried wherever a moment survives, and the relaxation keeps the starting symmetry unless such an order lowers it. All this is at 0 K, for perfectly ordered crystals, without zero-point energy, spin–orbit coupling or a Hubbard U. VASP gives the energies, forces and stresses, and our own optimiser moves the atoms and the cell, with the stress corrected for the finite cutoff."}, "structure": {"cell": {"a": 9.269, "c": 9.247}, "sites": [["Be", "6f", 0.5, 0, 0.25], ["Al", "4c", "1/3", "2/3", 0.25], ["Si", "12l", 0.1158, 0.3882, 0], ["O", "12l", 0.0737, 0.7634, 0], ["O", "24m", 0.1452, 0.4993, 0.1457]], "relaxed_in": "vdW-DF3-opt2", "starting_structure": "a measured one from the Crystallography Open Database", "before_relaxation": {"space_group": "P6/mcc", "cell": {"a": 9.208, "c": 9.188}, "sites": [["Be", "6f", 0.5, 0, 0.25], ["Al", "4c", "1/3", "2/3", 0.25], ["Si", "12l", 0.1159, 0.3876, 0], ["O", "12l", 0.0734, 0.7631, 0], ["O", "24m", 0.1456, 0.4985, 0.1453]]}}, "values": {"volume_Å3_per_atom": 11.86, "density_g_per_cm3": 2.59, "formation_energy_eV_per_atom": -2.983, "band_gap_eV": 5.04, "least_direct_gap_eV": 5.11, "magnetic_order": "none"}, "measured": ["Measured at an unlisted temperature: a = 9.208 Å and c = 9.188 Å (Hazen et al., American Mineralogist 71, 977, 1986; COD 9001018). The relaxed volume is 2.0% larger. In the measured cell, the relaxed fractional coordinates put every atom within 0.01 Å of its measured place."], "notes_on_the_results": {"notes": ["Relaxed Be₃Al₂Si₆O₁₈: space group P6/mcc, 58 atoms in the primitive cell, 11.86 Å³ per atom, 2.59 g/cm³", "Neighbours: Be has 4 O at 1.66 Å [BeO₄, with angles of 91, 109 and 132°]. Al has 6 O at 1.92 Å [AlO₆ octahedron, angles 76 to 97°]. Si has 4 O (2 at 1.61 and 2 at 1.63 Å) [SiO₄ tetrahedron]. O1 has 2 Si at 1.61 Å (168° apart). O2 has 1 Si at 1.63 Å, 1 Be at 1.66 Å and 1 Al at 1.92 Å. The shortest Be–Al distance is 2.68 Å, Be–Si 2.95 Å, Si–Si 3.20 Å and Al–Si 3.30 Å.", "Formation energy: −2.983 eV per atom, from hcp Be (space group P6_3/mmc), fcc Al (space group Fm-3m), Si (space group Fd-3m) and O₂ molecules.", "Magnetism: no moments survive from a start with parallel spins.", "Band gap (vdW-DF3-opt2): 5.04 eV, indirect, from K to Γ. The least direct gap is 5.11 eV, at Γ."]}, "run_times": {"this_calculation": ["The learned potential PET-MAD, first guess at the structure, which DFT may not use (58 atoms): 14 s on 4 vCPUs (Intel Xeon).", "VASP, vdW-DF3-opt2 single point, 2 runs (58 atoms): 3.0 min (2×2×2 k-mesh, spin-polarised, light settings) and 5.1 min (4×4×4 k-mesh) on 32 vCPUs (Intel Xeon).", "The learned potential PET-OMat, finite-difference Hessian to precondition DFT's relaxation (58 atoms): 15 s on 4 vCPUs (AMD EPYC).", "VASP, vdW-DF3-opt2 relaxation (58 atoms, 2×2×2 k-mesh, 3 steps): 5.8 min on 32 vCPUs (AMD EPYC).", "VASP, vdW-DF3-opt2 single point with band energies (58 atoms, 3×3×3 k-mesh, bands at 66 k-points): 17 min on 32 vCPUs (Intel Xeon).", "Together these used 17 vCPU-hours."]}}